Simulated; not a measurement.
{"formula": "FeSe2", "space_group": "Pa-3", "property": "electronic permittivity and Born charges", "method": {"name": "HSE06 perturbation theory, with the ions held, on the structure from r²SCAN", "program": "dft", "known_error": "In our tests of HSE06 on 19 crystals without moments, the electronic permittivity was typically 2% from the measured one, and at worst 35% too low."}, "notes": ["The indices and the reflectance, at normal incidence, hold well below the gap and above the vibrations, and the polarisability is by Clausius and Mossotti's relation.", "Tensors have x along a and y in the plane of a and b, and a Born tensor is that of the atom at its site's listed position, with a row for each direction of the field.", "The structure's stability wasn't tested in HSE06.", "The remaining notes are on the crystal's structure and ground state.", "A real form can lie above another if it is made at high pressure or temperature. DFT can also misrank two forms, as r²SCAN puts rutile above anatase, and hcp Co above bcc."], "caution": "Some of these results are doubtful; see the notes after them.", "structure": {"cell": {"a": 5.771}, "sites": [["Fe", "4a", 0, 0, 0], ["Se", "8c", 0.3775, 0.3775, 0.3775]], "relaxed_in": "r²SCAN", "starting_structure": "a calculated one from the Materials Project"}, "values": {"electronic_permittivity": 11.3, "refractive_index": 3.36, "principal_refractive_indices": [3.356, 3.356, 3.356], "birefringence": 0.0, "reflectance_below_the_gap": 0.293, "electronic_polarisability_Å3_per_formula_unit": 8.87, "electronic_permittivity_tensor": [[11.3, 0, 0], [0, 11.3, 0], [0, 0, 11.3]], "born_charges_e": [{"site": "Fe", "mean": -2.0, "tensor": [[-2.0, -0.57, -0.09], [-0.09, -2.0, -0.57], [-0.57, -0.09, -2.0]]}, {"site": "Se", "mean": 1.0, "tensor": [[1.0, 0.34, 0.16], [0.16, 1.0, 0.34], [0.34, 0.16, 1.0]]}]}, "ground_state": {"method": "r²SCAN", "program": "dft", "energy_above_hull_meV_per_atom": 52, "magnetic_order": "none"}, "notes_on_the_results": {"notes": ["Where the gap without exact exchange is narrow or closed, as it is here, HSE06's electronic permittivity can be far off.", "The remaining notes are on the crystal's structure and ground state.", "Another structure of this formula, a measured one (COD 9017436) in space group Pnnm, lies 31 meV per atom below the crystal.", "In r²SCAN, a gap as narrow as this crystal's is often half the real one, or less."]}, "run_times": {"this_property": ["HSE06 single point (12 atoms, 54 k-points): 15 s on 16 vCPUs (Intel Xeon).", "HSE06 DFPT permittivity and Born charges with their ground state (12 atoms, 54 k-points, further k-points of its own for the field's response): 90 s on 16 vCPUs (Intel Xeon).", "Together these used 28 vCPU-minutes."]}}